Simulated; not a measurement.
{"formula": "Sc8PdAg2", "space_group": "C2/m", "property": "Bader charges", "method": {"name": "r²SCAN, with Bader's analysis of the density", "program": "our DFT code", "known_error": "In our tests on over 100 crystals, our DFT code's and VASP's mean charges of an element differed by 0.01 e in the median, and by about 0.3 e at most, in perchlorates, where our DFT code's match a calculation with all the electrons."}, "notes": ["Sites are numbered by element in the order of the structure's list, and are given only where an element's atoms differ by 0.05 e or more.", "A Bader charge is not an oxidation state: in a salt it's usually smaller, and in an alloy it also counts how the atoms share the space.", "Our own script averages the atoms' charges, and gives any maximum of the density on a bond between two like atoms of a non-metal or metalloid to those atoms.", "Electrons between the atoms, as in an electride, count as an atom's unless the density has a maximum there."], "caution": "The crystal's structure or ground state is in some doubt; see the notes after the results.", "structure": {"cell": {"a": 16.125, "b": 4.875, "c": 6.452, "beta": 108.73}, "sites": [["Sc", "4i", 0.0927, 0, 0.444], ["Sc", "4i", 0.1634, 0, 0.9649], ["Sc", "4i", 0.3042, 0, 0.7031], ["Sc", "4i", 0.4746, 0, 0.2208], ["Pd", "2a", 0, 0, 0], ["Ag", "4i", 0.3175, 0, 0.2954]], "relaxed_in": "r²SCAN", "starting_structure": "a calculated one from the Alexandria database"}, "values": {"mean_charges_e": {"Sc": 1.2, "Pd": -3.48, "Ag": -3.06}, "charges_of_unlike_sites_e": {"Sc1": 1.03, "Sc2": 1.34, "Sc3": 1.21, "Sc4": 1.22}, "mean_basin_volumes_Å3": {"Sc": 15.1, "Pd": 41.5, "Ag": 39.0}}, "ground_state": {"method": "r²SCAN", "program": "our DFT code", "energy_above_hull_meV_per_atom": 58, "magnetic_order": "antiferromagnetic", "kind_of_order_is_decided_in_this_method": false}, "notes_on_the_results": {"notes": ["The remaining notes are on the crystal's structure and ground state.", "The magnetic order is undecided, since the lowest states are too close to rank with confidence. DFT often gives a metal weak moments that the real one lacks, so this one's may not be real."]}, "run_times": {"this_property": ["Our DFT code, r²SCAN single point with Bader charges (22 atoms, 192 k-points, spin-polarised): 2.4 min on 16 vCPUs (AMD EPYC)."]}}